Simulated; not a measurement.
{"formula": "CdZnO2", "space_group": "Cm", "property": "elastic stiffness", "method": {"name": "r²SCAN, from the stresses under strains of about 1% with the atoms relaxed, at 0 K", "program": "dft", "known_error": "In our tests of r²SCAN on semiconductors and insulators without moments, the bulk modulus was typically 6% from the measured one (167 crystals), and the shear modulus 4%, mostly too high (57). The strained cells have tetrahedra with Blöchl's correction."}, "notes": ["The constants are the independent ones, in Voigt's notation, with x along a and y in the plane of a and b.", "The first three moduli are a polycrystal's, as Hill's means of Reuss's and Voigt's bounds, and they give the sound speeds and the Debye temperature. The hydrostatic bulk modulus is a single crystal's, in the limit of zero pressure. The minimum conductivity is Cahill's estimate of what vibrations alone would carry in the same solid fully disordered, at high temperature, and isn't the crystal's.", "An elastically stable crystal can still have unstable vibrations.", "The remaining notes are on the crystal's structure and ground state.", "The gap of an oxide of Zn, Cd, In or tetravalent Sn in r²SCAN is often half the real one."], "caution": "The crystal's structure or ground state is in some doubt; see the notes after the results.", "structure": {"cell": {"a": 12.443, "b": 3.156, "c": 5.298, "beta": 89.41}, "sites": [["Cd", "2a", 0, 0, 0], ["Cd", "2a", 0.2399, 0, 0.0548], ["Zn", "2a", 0.3644, 0, 0.4908], ["Zn", "2a", 0.6288, 0, 0.538], ["O", "2a", 0.2176, 0, 0.6429], ["O", "2a", 0.4862, 0, 0.7007], ["O", "2a", 0.615, 0, 0.1701], ["O", "2a", 0.8548, 0, 0.2432]], "relaxed_in": "r²SCAN", "starting_structure": "a calculated one from the Alexandria database"}, "values": {"bulk_modulus_GPa": 133, "shear_modulus_GPa": 34.7, "young_modulus_GPa": 95.8, "poisson_ratio": 0.38, "elastically_stable": true, "elastic_constants_GPa": {"C11": 208, "C12": 85.9, "C13": 127, "C22": 202, "C23": 94.5, "C33": 196, "C44": 26.0, "C55": 39.4, "C66": 21.8, "C15": 20.5, "C25": 1.2, "C35": 19.7, "C46": -1.8}, "density_g_per_cm3": 6.7, "hydrostatic_bulk_modulus_GPa": 131, "bulk_modulus_bounds_GPa": [131, 136], "shear_modulus_bounds_GPa": [32.0, 37.3], "universal_anisotropy_index": 0.87, "bulk_over_shear_modulus": 3.84, "young_moduli_along_x_y_z_GPa": [119, 149, 106], "linear_compressibilities_along_x_y_z_per_TPa": [2.42, 2.79, 2.44], "longitudinal_sound_speed_km_per_s": 5.18, "transverse_sound_speed_km_per_s": 2.28, "mean_sound_speed_km_per_s": 2.57, "debye_temperature_K": 325, "minimum_lattice_thermal_conductivity_W_per_m_K": 0.98}, "ground_state": {"method": "r²SCAN", "program": "dft", "energy_above_hull_meV_per_atom": 85, "magnetic_order": "none"}, "notes_on_the_results": {"notes": ["The remaining notes are on the crystal's structure and ground state.", "Another structure of this formula, one from Alexandria in space group Pna2_1, lies 44 meV per atom below the crystal."]}, "run_times": {"this_property": ["r²SCAN relaxation in a fixed cell for the elastic constants, 8 runs (8 atoms, 5,733 k-points): from 48 s to 3.0 min (both of those: 4 steps) on 16 vCPUs, summing to 13 min."]}}